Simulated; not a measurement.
{"material": "amorphous SiO₂/largely crystalline HfO₂ with an oxide layer of 50% La and 50% Lu, at 3.6×10¹⁴ cations/cm²", "family": "thinner and thicker dipole layers between amorphous silica and largely crystalline hafnia", "design": {"dopant": "Lu", "codopant": "La", "share": 50, "cations": 4}, "added_cations_1e14_per_cm2": {"La": 1.81, "Lu": 1.81}, "method": "Learned potentials made this structure. NEP89 quenched the two films, and PET-MAD relaxed them, and then, with every mass set to 25 u, melted the middle of the stack at 5000 K, held it at 3200 K for 4.5 ps, cooled it to 1400 K in 9 ps and then to 100 K, and relaxed it. r²SCAN at 500 eV (PAW, Γ point, dipole correction) then relaxed it for up to 12 steps, towards 0.12 eV/Å. Atoms tagged 0 stayed where the potentials put them, and those tagged 2 moved as one body. The undoped stacks' and crystalline oxides' values were calculated beforehand in the DFT code, with the same PAW files. A threshold shift is the vacuum step of a blank, which is the same stack with a layer of HfO₂, less this stack's. The blank's layer has as many cations as this one. What HSE06 adds to the blank is taken from a blank with eight. No cell was tested for whether bonds still join the silica to the hafnia.", "check_against_measurements": "At this dose the method failed its check. With La, Al and Y, mean shifts from the blank were 0.165 V off, where predicting no shift gives 0.166, though the three came out in the measured order. From the stack with no layer, which wasn't the check's zero, they were 0.05 V off. The measured values were interpolated or scaled from other doses, and the other elements and quantities are unchecked at this one. Measured with La alone, in other stacks: −55 mV for each 10¹⁴/cm² (Suarez-Segovia et al., IEEE Electron Device Letters), and −0.35 V from a cap of unknown dose (Sato et al., VLSI Symposium 2008). No measured shift was compared for Lu.", "limits": "There is no silicon channel, gate metal or fixed charge, and the layer was put at the interface by hand. The potentials have no explicit long-range electrostatics. PET-MAD's energies favour large dipoles more than r²SCAN's do, so it probably exaggerates differences between layers. The slab's free faces can set its gap. The melt's height is fixed by an assumed volume for each oxide, which the added thickness mostly repeats.", "note": "This is one small glass. Its step scatters from glass to glass by 0.6 to 1.2 V, depending on the layer, so only the mean of many is a prediction. A state's shares are as the DFT code divides it among the atoms, and another division would give other shares.", "zero_of_the_shifts": "The blank only adds HfO₂ to HfO₂, which should shift nothing, yet its vacuum step lies 0.21 ± 0.05 V from that of the stack with no layer, for an unknown cause. So the zero of these shifts is unsure by about that much, and those from the blank were mostly more negative than the measured ones.", "threshold_shift_of_all_cells_V": {"mean": -0.319, "standard_error": 0.07, "cells": 128, "mean_from_the_stack_with_no_layer": -0.106}, "r2SCAN": {"vacuum_step_hafnia_less_silica_eV": 0.933, "slab_gap_eV": 3.001, "highest_filled_state_shares": {"O": 0.96, "Si": 0.0, "Hf": 0.04, "La": 0.0, "Lu": 0.0}, "lowest_empty_state_shares": {"O": 0.61, "Si": 0.37, "Hf": 0.02, "La": 0.0, "Lu": 0.0}, "threshold_shift_V": -2.105, "largest_force_left_eV_per_angstrom": 0.102, "dopants": {"La": {"effective_coordination_number": 4.98, "oxygen_bond_angstrom": 2.392, "share_of_its_oxygens_on_Si": 0.33, "share_of_its_oxygens_on_Hf": 0.78}, "Lu": {"effective_coordination_number": 5.05, "oxygen_bond_angstrom": 2.165, "share_of_its_oxygens_on_Si": 0.73, "share_of_its_oxygens_on_Hf": 0.36}}, "Si_O_Si_bridges": 40, "oxygens_on_one_Si": 15, "O_O_bonds": 0}, "structure_from_the_learned_potentials": {"cell_angstrom": [10.5, 10.5, 28.0], "elements": "O Si O Si O O O Si O O Si Si O O Si Si O Si O Si O O O O O O Si O O Si Si O Si O O O O O O O O O Si O Si Si Si Si O O O O O O O O Si Si O O O O Si Si O O Si O O O O Si O O Hf O Hf O O O O O O O Hf Hf O Hf O O O O O O O O O O O Hf O Hf O O O Hf Hf O Hf O Hf O O O O Hf O O O O O Hf Hf Hf O Hf O Hf O O O O O Hf Hf O Hf Hf Hf O Hf O Hf O O O O O La Lu La O O Lu", "tags": "1001101011100111000101100011100111001000000110010111100010001011001111101211211111111112221221112222222121112221222121212221111122212112222111221111111111", "positions_angstrom": [[5.129, 1.675, 14.469], [8.084, 5.656, 6.562], [2.458, 1.23, 7.758], [1.687, 2.656, 14.087], [4.147, 6.217, 9.889], [4.621, 7.228, 5.467], [2.378, 3.073, 9.822], [8.967, 0.831, 7.146], [3.952, 7.137, 12.327], [5.909, 8.267, 10.557], [2.806, 3.424, 11.326], [7.81, 8.662, 6.763], [7.625, 8.585, 8.396], [8.366, 7.121, 10.457], [3.135, 6.409, 11.18], [6.202, 8.823, 9.147], [8.011, 5.58, 8.19], [2.859, 3.557, 5.729], [8.404, 7.239, 6.235], [9.04, 8.211, 11.491], [5.014, 1.647, 7.204], [10.007, 7.461, 12.478], [8.886, 2.428, 11.843], [6.356, 9.006, 6.131], [0.539, 3.223, 7.926], [4.599, 8.04, 7.93], [5.834, 2.631, 11.176], [9.144, 4.652, 10.4], [8.534, 8.618, 15.145], [5.016, 5.669, 5.881], [3.93, 6.607, 8.356], [6.202, 1.361, 12.099], [1.229, 7.404, 9.178], [2.586, 4.98, 11.663], [9.648, 1.973, 6.197], [4.716, 5.544, 7.459], [9.488, 9.508, 10.633], [10.43, 6.488, 8.914], [6.643, 5.344, 5.797], [5.637, 10.237, 8.72], [2.336, 6.854, 8.114], [2.965, 3.714, 7.34], [6.07, 1.26, 8.352], [6.789, 3.906, 11.377], [8.459, 9.673, 13.924], [10.417, 3.417, 6.408], [4.815, 8.59, 6.401], [5.903, 0.644, 13.524], [9.85, 0.458, 8.44], [5.152, 9.752, 13.222], [7.368, 0.369, 14.215], [1.884, 2.647, 12.406], [1.857, 7.237, 10.655], [3.967, 4.629, 5.134], [7.546, 1.38, 7.704], [0.984, 8.976, 9.006], [5.227, 2.516, 15.884], [3.644, 0.997, 6.616], [3.87, 9.921, 6.186], [9.304, 4.615, 6.177], [4.339, 3.062, 11.548], [1.226, 3.705, 5.425], [8.982, 5.96, 9.478], [8.407, 3.938, 11.67], [8.76, 9.914, 6.358], [3.258, 1.998, 5.369], [0.119, 10.191, 9.631], [7.825, 8.807, 12.552], [5.913, 2.185, 9.626], [8.588, 4.701, 13.086], [9.822, 10.315, 13.511], [2.073, 2.758, 8.292], [7.155, 10.156, 17.779], [3.243, 9.099, 21.044], [5.762, 5.955, 15.733], [5.093, 7.72, 19.271], [1.491, 7.985, 21.33], [1.702, 2.594, 19.175], [5.025, 2.674, 19.196], [1.655, 7.751, 19.231], [8.311, 2.317, 19.173], [10.102, 7.368, 17.236], [5.534, 4.02, 15.36], [2.033, 5.611, 17.399], [3.37, 1.603, 18.68], [3.336, 6.612, 18.674], [2.131, 0.209, 17.6], [10.242, 0.072, 22.433], [8.49, 4.169, 22.859], [4.989, 4.169, 22.866], [0.222, 5.843, 15.139], [8.493, 1.363, 22.808], [1.493, 9.423, 22.856], [3.384, 8.188, 17.481], [8.113, 5.348, 15.796], [8.316, 5.183, 18.492], [10.24, 9.099, 21.043], [8.49, 9.421, 22.858], [4.991, 6.612, 22.809], [3.242, 5.319, 22.435], [10.238, 1.322, 20.848], [3.243, 0.068, 22.435], [1.488, 6.613, 22.802], [8.144, 7.889, 19.128], [1.487, 1.365, 22.805], [8.498, 8.694, 17.322], [9.666, 5.329, 17.085], [2.439, 3.877, 14.772], [6.741, 0.07, 22.435], [3.244, 3.849, 21.044], [8.489, 2.734, 21.333], [5.112, 5.625, 17.793], [6.737, 3.85, 21.045], [3.243, 1.322, 20.853], [4.992, 9.42, 22.862], [2.92, 10.408, 15.74], [6.736, 6.573, 20.853], [0.082, 2.6, 14.123], [6.739, 9.101, 21.043], [4.834, 0.143, 18.781], [10.241, 6.571, 20.848], [8.49, 7.985, 21.332], [6.74, 5.318, 22.437], [1.162, 8.692, 17.536], [4.775, 9.822, 15.89], [5.265, 9.081, 17.636], [6.525, 6.827, 13.986], [5.689, 7.986, 12.619], [1.494, 4.171, 22.858], [3.242, 6.572, 20.851], [4.994, 1.363, 22.811], [6.657, 7.538, 16.99], [8.492, 6.61, 22.802], [2.184, 5.694, 15.465], [6.799, 6.354, 18.826], [10.242, 3.847, 21.043], [4.991, 7.982, 21.334], [1.493, 2.733, 21.331], [10.242, 5.319, 22.432], [9.897, 3.382, 16.732], [6.608, 1.444, 18.676], [3.973, 6.49, 15.188], [4.99, 2.732, 21.335], [6.74, 1.324, 20.851], [6.587, 2.158, 16.721], [3.89, 2.069, 16.705], [2.214, 1.182, 14.433], [10.043, 9.933, 17.659], [10.312, 1.67, 18.324], [0.018, 1.279, 12.255], [8.462, 3.067, 14.918], [0.964, 0.688, 10.501], [1.723, 8.859, 15.616], [8.983, 6.558, 14.105]]}, "structure_after_r2SCAN": {"cell_angstrom": [10.5, 10.5, 28.0], "elements": "O Si O Si O O O Si O O Si Si O O Si Si O Si O Si O O O O O O Si O O Si Si O Si O O O O O O O O O Si O Si Si Si Si O O O O O O O O Si Si O O O O Si Si O O Si O O O O Si O O Hf O Hf O O O O O O O Hf Hf O Hf O O O O O O O O O O O Hf O Hf O O O Hf Hf O Hf O Hf O O O O Hf O O O O O Hf Hf Hf O Hf O Hf O O O O O Hf Hf O Hf Hf Hf O Hf O Hf O O O O O La Lu La O O Lu", "tags": "1001101011100111000101100011100111001000000110010111100010001011001111101211211111111112221221112222222121112221222121212221111122212112222111221111111111", "positions_angstrom": [[5.323, 1.671, 14.499], [8.084, 5.656, 6.562], [2.458, 1.23, 7.758], [1.796, 2.662, 14.106], [4.19, 6.237, 9.883], [4.621, 7.228, 5.467], [2.4, 3.075, 9.816], [8.967, 0.831, 7.146], [4.014, 7.149, 12.329], [5.951, 8.314, 10.609], [2.858, 3.425, 11.321], [7.81, 8.662, 6.763], [7.625, 8.585, 8.396], [8.344, 7.104, 10.441], [3.189, 6.429, 11.184], [6.232, 8.847, 9.193], [8.011, 5.58, 8.19], [2.859, 3.557, 5.729], [8.404, 7.239, 6.235], [9.062, 8.176, 11.472], [5.014, 1.647, 7.204], [10.061, 7.389, 12.392], [8.95, 2.381, 11.783], [6.356, 9.006, 6.131], [0.539, 3.223, 7.926], [4.599, 8.04, 7.93], [5.885, 2.593, 11.192], [9.155, 4.632, 10.392], [8.681, 8.596, 15.148], [5.016, 5.669, 5.881], [3.93, 6.607, 8.356], [6.244, 1.297, 12.078], [1.235, 7.404, 9.19], [2.663, 4.985, 11.642], [9.648, 1.973, 6.197], [4.716, 5.544, 7.459], [9.475, 9.474, 10.592], [10.43, 6.488, 8.914], [6.643, 5.344, 5.797], [5.637, 10.237, 8.72], [2.336, 6.854, 8.114], [2.965, 3.714, 7.34], [6.07, 1.26, 8.352], [6.836, 3.865, 11.422], [8.593, 9.63, 13.917], [10.417, 3.417, 6.408], [4.815, 8.59, 6.401], [6.046, 0.614, 13.543], [9.85, 0.458, 8.44], [5.29, 9.711, 13.306], [7.537, 0.363, 14.187], [1.941, 2.666, 12.409], [1.902, 7.242, 10.649], [3.967, 4.629, 5.134], [7.546, 1.38, 7.704], [0.984, 8.976, 9.006], [5.411, 2.48, 15.937], [3.644, 0.997, 6.616], [3.87, 9.921, 6.186], [9.304, 4.615, 6.177], [4.382, 3.022, 11.531], [1.226, 3.705, 5.425], [8.985, 5.945, 9.486], [8.463, 3.895, 11.685], [8.76, 9.914, 6.358], [3.258, 1.998, 5.369], [0.114, 10.185, 9.634], [7.899, 8.778, 12.564], [5.949, 2.188, 9.624], [8.696, 4.647, 13.094], [9.962, 10.217, 13.433], [2.073, 2.758, 8.292], [7.346, 10.127, 17.828], [3.455, 9.048, 21.104], [5.939, 5.929, 15.802], [5.283, 7.672, 19.318], [1.703, 7.933, 21.39], [1.917, 2.565, 19.239], [5.236, 2.63, 19.245], [1.864, 7.727, 19.274], [8.512, 2.28, 19.22], [10.298, 7.371, 17.269], [5.746, 3.983, 15.421], [2.2, 5.61, 17.403], [3.579, 1.566, 18.76], [3.524, 6.584, 18.737], [2.333, 0.189, 17.668], [10.454, 0.02, 22.492], [8.702, 4.118, 22.919], [5.201, 4.117, 22.926], [0.382, 5.876, 15.145], [8.705, 1.312, 22.868], [1.706, 9.372, 22.916], [3.582, 8.131, 17.525], [8.306, 5.343, 15.825], [8.527, 5.193, 18.502], [10.453, 9.048, 21.103], [8.702, 9.37, 22.918], [5.203, 6.56, 22.869], [3.455, 5.268, 22.495], [10.45, 1.27, 20.908], [3.455, 0.017, 22.495], [1.7, 6.562, 22.861], [8.335, 7.869, 19.164], [1.699, 1.313, 22.865], [8.69, 8.68, 17.368], [9.883, 5.337, 17.115], [2.531, 3.913, 14.76], [6.954, 0.018, 22.495], [3.456, 3.798, 21.104], [8.702, 2.682, 21.393], [5.31, 5.594, 17.821], [6.949, 3.799, 21.105], [3.455, 1.271, 20.913], [5.204, 9.369, 22.922], [3.106, 10.464, 15.788], [6.948, 6.522, 20.913], [0.191, 2.543, 14.158], [6.951, 9.049, 21.103], [5.028, 0.099, 18.852], [10.453, 6.52, 20.908], [8.702, 7.933, 21.392], [6.952, 5.267, 22.497], [1.372, 8.684, 17.578], [4.937, 9.842, 15.975], [5.444, 9.053, 17.692], [6.682, 6.785, 13.992], [5.778, 7.939, 12.689], [1.706, 4.12, 22.918], [3.454, 6.521, 20.911], [5.207, 1.312, 22.871], [6.839, 7.518, 17.029], [8.705, 6.559, 22.862], [2.347, 5.733, 15.479], [6.999, 6.337, 18.885], [10.454, 3.796, 21.103], [5.203, 7.931, 21.394], [1.705, 2.682, 21.391], [10.454, 5.268, 22.492], [10.057, 3.375, 16.771], [6.814, 1.393, 18.751], [4.173, 6.461, 15.206], [5.202, 2.681, 21.395], [6.952, 1.273, 20.911], [6.766, 2.097, 16.764], [4.066, 2.041, 16.741], [2.401, 1.218, 14.44], [10.236, 9.926, 17.684], [10.523, 1.65, 18.404], [0.103, 1.291, 12.279], [8.568, 3.067, 15.043], [0.987, 0.677, 10.481], [1.947, 8.884, 15.666], [9.118, 6.519, 14.108]]}, "run_times": ["melt and quench of 2 cells with the learned potential PET-MAD, 64 runs (154 atoms): 2,233 to 4,545 s each on 4 vCPUs (AMD EPYC, Intel Xeon).", "r²SCAN relaxation, 128 runs (154 atoms): 103 to 852 s each on 16 vCPUs (AMD EPYC, Intel Xeon).", "HSE06 single point, 4 runs (154 atoms): 422 to 694 s each on 16 vCPUs (AMD EPYC)."]}